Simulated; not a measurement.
{"material": "amorphous SiO₂/largely crystalline HfO₂ with an oxide layer of 75% Nb and 25% Ta", "family": "dipole layers between amorphous silica and largely crystalline hafnia", "design": {"dopant": "Ta", "codopant": "Nb", "share": 75}, "added_cations_1e14_per_cm2": {"Nb": 5.44, "Ta": 1.81}, "method": "Learned potentials made this structure. NEP89 quenched the two films, and PET-MAD relaxed them, and then, with every mass set to 25 u, melted the middle of the stack at 5000 K, held it at 3200 K for 4.5 ps, cooled it to 1400 K in 9 ps and then to 100 K, and relaxed it. r²SCAN at 500 eV (PAW, Γ point, dipole correction) then relaxed it for up to 12 steps, towards 0.12 eV/Å. Atoms tagged 0 stayed where the potentials put them, and those tagged 2 moved as one body. The undoped stacks' and crystalline oxides' values were calculated beforehand in the DFT code, with the same PAW files. A threshold shift is the vacuum step of a blank, which is the same stack with a layer of HfO₂, less this stack's.", "check_against_measurements": "This method missed its check: for six elements, differences between mean shifts were 0.32 V off, where 0.25 was allowed and predicting no change gives 0.44. That supports a large change's direction, and not its size. The other quantities are unchecked. No measured shift was compared for Nb.", "limits": "There is no silicon channel, gate metal or fixed charge, and the layer was put at the interface by hand. The potentials have no explicit long-range electrostatics. PET-MAD's energies favour large dipoles more than r²SCAN's do, so it probably exaggerates differences between layers. The slab's free faces can set its gap. The melt's height is fixed by an assumed volume for each oxide, which the added thickness mostly repeats.", "note": "This is one small glass. Its step scatters from glass to glass by 0.6 to 1.2 V, depending on the layer, so only the mean of many is a prediction. A state's shares are as the DFT code divides it among the atoms, and another division would give other shares.", "zero_of_the_shifts": "The blank only adds HfO₂ to HfO₂, which should shift nothing, yet its vacuum step lies 0.26 ± 0.05 V from that of the stack with no layer, for an unknown cause. So the zero of these shifts is unsure by about that much, and those from the blank were mostly more negative than the measured ones.", "threshold_shift_of_all_cells_V": {"mean": -0.292, "standard_error": 0.065, "cells": 128, "mean_from_the_stack_with_no_layer": -0.027}, "r2SCAN": {"vacuum_step_hafnia_less_silica_eV": -0.447, "slab_gap_eV": 2.347, "highest_filled_state_shares": {"O": 0.95, "Si": 0.0, "Hf": 0.05, "Nb": 0.0, "Ta": 0.0}, "lowest_empty_state_shares": {"O": 0.31, "Si": 0.01, "Hf": 0.0, "Nb": 0.65, "Ta": 0.02}, "threshold_shift_V": -0.521, "largest_force_left_eV_per_angstrom": 0.071, "dopants": {"Nb": {"effective_coordination_number": 4.65, "oxygen_bond_angstrom": 1.908, "share_of_its_oxygens_on_Si": 0.38, "share_of_its_oxygens_on_Hf": 0.33}, "Ta": {"effective_coordination_number": 5.17, "oxygen_bond_angstrom": 1.958, "share_of_its_oxygens_on_Si": 0.0, "share_of_its_oxygens_on_Hf": 0.56}}, "Si_O_Si_bridges": 43, "oxygens_on_one_Si": 10, "O_O_bonds": 0}, "structure_from_the_learned_potentials": {"cell_angstrom": [10.5, 10.5, 30.0], "elements": "O O O Si O O Si O O Si Si Si O O Si Si O Si O Si O Si Si Si O O Si O Si O O O Si Si O O Si O O Si O O Si O O O O O O O O O O Si O Si Si O O Si O O O O O O O O Si O O O O Hf Hf O O O O O O O O Hf Hf O O Hf O O O Hf O O O O Hf Hf O O O O Hf O Hf O O O Hf O Hf Hf O O O O O Hf Hf Hf O O O Hf Hf O O Hf O Hf O O O Hf O Hf O O O O Hf O Hf O O O O O O O Nb Nb Nb Ta O Ta O O O O Nb O Nb O O Nb O O O O O O", "tags": "0110111100111100010000100000110111010111101111010000110011100111100010102121122122212112121111111122221112222122121112211221221112222211211222111111111111111111111111111111", "positions_angstrom": [[9.99, 1.163, 5.41], [7.628, 1.693, 11.841], [3.356, 9.667, 12.717], [6.334, 0.602, 7.2], [10.272, 8.406, 9.392], [7.622, 3.722, 10.212], [7.966, 3.284, 11.715], [2.123, 9.461, 10.146], [8.33, 4.993, 7.903], [7.31, 4.896, 9.167], [0.772, 1.722, 9.118], [5.849, 9.482, 9.269], [6.818, 8.805, 10.343], [7.205, 4.07, 12.92], [10.016, 8.405, 7.791], [2.273, 7.023, 7.02], [2.165, 5.665, 6.122], [6.501, 7.369, 11.025], [5.89, 4.426, 8.486], [10.462, 2.546, 6.2], [2.137, 4.033, 8.192], [7.879, 7.685, 5.977], [2.67, 5.376, 12.222], [8.198, 4.75, 6.286], [9.816, 9.944, 7.29], [5.176, 10.099, 6.648], [4.969, 8.501, 6.87], [7.59, 0.715, 6.182], [7.584, 4.904, 14.269], [6.954, 6.254, 9.953], [8.616, 7.689, 7.415], [3.409, 4.544, 13.404], [0.345, 4.132, 11.073], [0.497, 9.512, 10.32], [2.608, 6.528, 8.545], [0.876, 2.822, 10.299], [9.007, 10.452, 5.965], [1.167, 4.776, 12.31], [3.083, 5.092, 10.655], [6.72, 0.865, 12.893], [2.999, 1.228, 11.268], [3.49, 7.952, 6.426], [3.917, 8.119, 12.625], [0.137, 9.189, 11.891], [0.0, 0.485, 9.87], [5.159, 1.238, 12.753], [8.546, 9.016, 5.213], [9.512, 3.681, 11.829], [6.987, 0.029, 8.565], [0.841, 7.789, 7.07], [8.214, 6.169, 5.443], [1.482, 3.083, 5.839], [4.906, 7.599, 11.432], [3.58, 0.836, 12.724], [6.249, 7.796, 6.132], [5.566, 3.624, 7.088], [2.112, 5.216, 9.329], [7.311, 7.11, 12.376], [2.29, 1.168, 8.784], [2.477, 4.132, 6.607], [10.492, 2.224, 7.782], [2.346, 4.126, 18.942], [6.805, 9.761, 12.906], [4.607, 10.432, 9.726], [2.739, 6.99, 12.576], [5.664, 2.043, 7.4], [4.088, 3.887, 6.459], [4.992, 8.235, 8.459], [3.048, 0.303, 9.94], [6.736, 4.058, 6.039], [0.559, 5.278, 9.9], [9.41, 3.754, 5.856], [3.622, 0.36, 22.773], [9.844, 0.476, 19.378], [2.21, 5.617, 23.258], [9.014, 5.299, 16.641], [2.232, 0.051, 19.078], [8.831, 2.119, 24.737], [8.832, 9.114, 24.738], [10.189, 5.761, 20.483], [1.095, 0.368, 22.972], [6.346, 3.869, 22.973], [0.773, 9.118, 24.784], [6.411, 5.836, 19.544], [10.126, 0.367, 24.365], [10.018, 4.161, 18.573], [4.606, 7.029, 16.461], [2.211, 9.117, 23.258], [6.488, 6.094, 14.606], [8.832, 5.619, 24.74], [2.28, 7.3, 19.103], [9.079, 3.811, 20.606], [7.482, 2.404, 21.134], [2.866, 9.078, 21.146], [4.763, 3.1, 15.281], [0.681, 6.542, 17.182], [3.548, 7.191, 20.7], [6.521, 1.862, 19.536], [8.874, 7.362, 22.78], [3.581, 9.115, 24.731], [8.874, 0.363, 22.782], [0.772, 2.118, 24.786], [1.568, 8.972, 18.164], [1.025, 4.494, 14.985], [1.056, 5.543, 18.972], [6.347, 0.37, 22.972], [3.621, 3.864, 22.774], [1.093, 3.867, 22.97], [4.874, 7.367, 24.359], [7.711, 5.602, 21.098], [7.462, 9.118, 23.265], [2.209, 2.118, 23.257], [7.8, 7.379, 19.067], [6.02, 2.118, 24.786], [2.298, 5.606, 21.12], [2.845, 1.745, 13.831], [10.06, 2.074, 20.475], [4.874, 0.366, 24.358], [10.126, 3.867, 24.364], [5.225, 5.165, 16.059], [2.462, 2.084, 21.175], [1.096, 7.367, 22.972], [6.347, 7.369, 22.974], [3.397, 3.818, 20.567], [4.874, 3.867, 24.359], [6.021, 5.617, 24.787], [0.719, 7.494, 14.57], [6.63, 9.115, 19.441], [5.482, 0.125, 20.23], [7.461, 2.118, 23.264], [3.579, 2.116, 24.728], [3.581, 5.619, 24.729], [0.774, 5.616, 24.784], [10.126, 7.366, 24.364], [9.46, 2.702, 15.659], [9.09, 7.495, 20.665], [3.623, 7.363, 22.773], [4.645, 2.442, 19.753], [7.654, 8.896, 21.167], [8.871, 3.866, 22.782], [7.461, 5.618, 23.266], [6.021, 9.12, 24.786], [3.495, 0.456, 20.595], [5.273, 9.386, 17.897], [9.058, 5.552, 14.171], [4.8, 8.12, 14.01], [10.3, 8.924, 19.775], [7.889, 0.249, 19.14], [2.739, 9.093, 16.563], [4.97, 0.344, 15.653], [2.727, 3.459, 14.918], [4.612, 8.853, 16.309], [6.799, 8.169, 13.984], [8.641, 3.583, 17.295], [5.323, 7.607, 19.86], [0.108, 1.315, 16.204], [0.114, 10.218, 17.418], [6.865, 2.08, 17.379], [9.583, 1.833, 17.843], [3.261, 4.672, 16.194], [10.489, 5.891, 15.494], [0.176, 0.124, 14.66], [6.036, 1.803, 15.701], [8.793, 8.55, 14.152], [1.713, 2.184, 16.175], [10.46, 8.988, 13.764], [4.792, 5.315, 20.572], [7.16, 3.944, 15.582], [7.265, 1.342, 14.365], [5.875, 5.05, 17.827], [7.625, 3.772, 19.073], [6.665, 8.691, 15.71]]}, "structure_after_r2SCAN": {"cell_angstrom": [10.5, 10.5, 30.0], "elements": "O O O Si O O Si O O Si Si Si O O Si Si O Si O Si O Si Si Si O O Si O Si O O O Si Si O O Si O O Si O O Si O O O O O O O O O O Si O Si Si O O Si O O O O O O O O Si O O O O Hf Hf O O O O O O O O Hf Hf O O Hf O O O Hf O O O O Hf Hf O O O O Hf O Hf O O O Hf O Hf Hf O O O O O Hf Hf Hf O O O Hf Hf O O Hf O Hf O O O Hf O Hf O O O O Hf O Hf O O O O O O O Nb Nb Nb Ta O Ta O O O O Nb O Nb O O Nb O O O O O O", "tags": "0110111100111100010000100000110111010111101111010000110011100111100010102121122122212112121111111122221112222122121112211221221112222211211222111111111111111111111111111111", "positions_angstrom": [[9.99, 1.163, 5.41], [7.69, 1.584, 11.734], [3.471, 9.458, 12.807], [6.334, 0.602, 7.2], [10.272, 8.379, 9.389], [7.648, 3.747, 10.232], [8.055, 3.177, 11.678], [2.192, 9.375, 10.002], [8.33, 4.993, 7.903], [7.31, 4.896, 9.167], [0.823, 1.691, 9.099], [5.873, 9.466, 9.27], [6.843, 8.795, 10.344], [7.395, 3.934, 12.947], [10.016, 8.405, 7.791], [2.273, 7.023, 7.02], [2.165, 5.665, 6.122], [6.607, 7.341, 11.021], [5.89, 4.426, 8.486], [10.462, 2.546, 6.2], [2.137, 4.033, 8.192], [7.879, 7.685, 5.977], [2.81, 5.196, 12.263], [8.198, 4.75, 6.286], [9.816, 9.944, 7.29], [5.176, 10.099, 6.648], [4.969, 8.501, 6.87], [7.59, 0.715, 6.182], [7.878, 4.691, 14.309], [6.977, 6.279, 9.882], [8.616, 7.689, 7.415], [3.577, 4.265, 13.356], [0.448, 4.054, 11.098], [0.584, 9.448, 10.293], [2.608, 6.528, 8.545], [0.993, 2.779, 10.278], [9.007, 10.452, 5.965], [1.286, 4.643, 12.353], [3.156, 5.034, 10.654], [6.868, 0.702, 12.828], [3.0, 1.023, 11.342], [3.49, 7.952, 6.426], [4.098, 7.94, 12.756], [0.379, 9.089, 11.874], [0.084, 0.436, 9.861], [5.293, 0.982, 12.657], [8.546, 9.016, 5.213], [9.61, 3.536, 11.785], [6.987, 0.029, 8.565], [0.841, 7.789, 7.07], [8.214, 6.169, 5.443], [1.482, 3.083, 5.839], [5.04, 7.499, 11.506], [3.713, 0.619, 12.74], [6.249, 7.796, 6.132], [5.566, 3.624, 7.088], [2.158, 5.205, 9.349], [7.498, 6.992, 12.302], [2.352, 1.159, 8.782], [2.477, 4.132, 6.607], [10.492, 2.224, 7.782], [2.912, 3.648, 19.015], [7.003, 9.599, 12.918], [4.651, 10.43, 9.723], [2.946, 6.781, 12.729], [5.664, 2.043, 7.4], [4.088, 3.887, 6.459], [4.992, 8.235, 8.459], [3.083, 0.245, 9.923], [6.736, 4.058, 6.039], [0.628, 5.247, 9.97], [9.41, 3.754, 5.856], [4.239, -0.176, 22.871], [10.406, 0.002, 19.435], [2.827, 5.081, 23.356], [9.398, 4.94, 16.766], [2.723, -0.518, 19.24], [9.448, 1.582, 24.836], [9.449, 8.578, 24.837], [10.783, 5.248, 20.562], [1.712, -0.169, 23.071], [6.963, 3.332, 23.071], [1.39, 8.582, 24.883], [6.968, 5.325, 19.639], [10.743, -0.17, 24.463], [10.557, 3.726, 18.592], [5.195, 6.792, 16.636], [2.828, 8.581, 23.356], [6.796, 5.895, 14.639], [9.448, 5.082, 24.838], [2.85, 6.806, 19.186], [9.644, 3.31, 20.721], [8.063, 1.893, 21.204], [3.452, 8.543, 21.26], [5.064, 2.831, 15.414], [1.11, 6.23, 17.307], [4.121, 6.672, 20.795], [7.086, 1.363, 19.608], [9.491, 6.825, 22.879], [4.198, 8.579, 24.829], [9.491, -0.174, 22.88], [1.389, 1.582, 24.884], [2.024, 8.443, 18.264], [1.335, 4.235, 15.092], [1.636, 5.075, 19.053], [6.964, -0.167, 23.071], [4.238, 3.328, 22.873], [1.71, 3.331, 23.068], [5.491, 6.831, 24.458], [8.305, 5.113, 21.194], [8.079, 8.582, 23.364], [2.826, 1.582, 23.356], [8.348, 6.873, 19.162], [6.637, 1.581, 24.884], [2.879, 5.083, 21.206], [3.092, 1.527, 13.907], [10.644, 1.609, 20.529], [5.49, -0.17, 24.456], [10.743, 3.33, 24.462], [5.636, 4.916, 16.171], [3.063, 1.56, 21.267], [1.713, 6.83, 23.07], [6.964, 6.832, 23.073], [3.969, 3.296, 20.644], [5.491, 3.331, 24.457], [6.638, 5.08, 24.885], [0.904, 7.261, 14.681], [7.19, 8.621, 19.565], [6.068, -0.362, 20.385], [8.078, 1.582, 23.363], [4.196, 1.579, 24.827], [4.198, 5.082, 24.828], [1.391, 5.08, 24.883], [10.743, 6.83, 24.462], [9.844, 2.3, 15.775], [9.643, 6.961, 20.752], [4.24, 6.827, 22.872], [5.216, 1.943, 19.807], [8.238, 8.377, 21.262], [9.488, 3.329, 22.88], [8.078, 5.082, 23.365], [6.638, 8.583, 24.884], [4.065, -0.083, 20.696], [5.828, 9.104, 18.042], [9.359, 5.327, 14.279], [5.052, 7.95, 14.097], [10.823, 8.408, 19.796], [8.444, -0.247, 19.218], [3.243, 8.732, 16.704], [5.456, 0.097, 15.807], [3.071, 3.249, 14.981], [5.106, 8.616, 16.468], [7.051, 7.978, 13.969], [9.129, 3.185, 17.414], [5.87, 7.112, 19.916], [0.574, 0.955, 16.309], [0.67, 9.841, 17.496], [7.384, 1.75, 17.427], [10.059, 1.404, 17.95], [3.636, 4.559, 16.173], [10.803, 5.626, 15.637], [0.531, -0.192, 14.734], [6.441, 1.607, 15.772], [9.061, 8.381, 14.008], [2.107, 1.958, 16.261], [10.76, 8.743, 13.746], [5.37, 4.804, 20.682], [7.487, 3.696, 15.587], [7.465, 1.236, 14.256], [6.318, 4.627, 17.912], [8.152, 3.344, 19.198], [7.11, 8.453, 15.708]]}, "run_times": ["melt and quench of 2 cells with the learned potential PET-MAD, 64 runs (172 atoms): 2,526 to 6,703 s each on 4 vCPUs (AMD EPYC, Intel Xeon).", "r²SCAN relaxation, 128 runs (172 atoms): 105 to 1,336 s each on 16 vCPUs (AMD EPYC, Intel Xeon).", "HSE06 single point, 4 runs (172 atoms): 536 to 884 s each on 16 vCPUs (AMD EPYC)."]}